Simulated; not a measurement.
{"formula": "SrTiO3", "space_group": "Pm-3m", "property": "the elastic constants, and the bulk, shear and Young's moduli", "method": {"name": "small strains, starting from the crystal as relaxed in rVV10", "program": "VASP 6.6.1", "run_in": "rVV10", "as_run": ["VASP strained the relaxed crystal, in rVV10."], "in_general": "The cell is strained slightly along each independent direction, its atoms are relaxed, and the elastic constants are read from the stresses, in the ground state's own method and magnetic order. The moduli are Hill's means for a dense polycrystal at 0 K. They say how a perfect crystal gives at first, and nothing of when it yields or breaks. Our DFT code, VASP or ABINIT gives the forces and stresses, and our own scripts fit the constants to them. Outside our DFT code they also relax the atoms, and they correct VASP's stress for its cutoff."}, "notes": ["VASP strained the relaxed crystal, in rVV10."], "structure": {"cell": {"a": 3.947}, "sites": [["Sr", "1a", 0, 0, 0], ["Ti", "1b", 0.5, 0.5, 0.5], ["O", "3c", 0, 0.5, 0.5]], "relaxed_in": "rVV10", "starting_structure": "a measured one from the Crystallography Open Database"}, "values": {"bulk_modulus_in_GPa": 173, "shear_modulus_in_GPa": 110, "Young's_modulus_in_GPa": 272}, "notes_on_the_results": {"notes": ["Elastic constants in GPa (atoms relaxed under strains of about 1%): C₁₁ = 319, C₁₂ = 100, C₄₄ = 110.", "A polycrystal, by Hill's mean: bulk modulus 173 GPa, shear modulus 110 GPa, Young's modulus 272 GPa, Poisson's ratio 0.24."]}, "run_times": {"this_calculation": ["The learned potential PET-OMat, finite-difference Hessian to precondition DFT's relaxation, 2 runs (5 atoms): 1 s each on 4 vCPUs (AMD EPYC).", "VASP, rVV10 relaxation in a fixed cell for the elastic constants, 2 runs (5 atoms, 500 k-points, 1 step): 3.3 to 3.4 min each on 16 vCPUs (AMD EPYC).", "Together these used 1.8 vCPU-hours."]}}